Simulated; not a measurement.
{"formula": "AsPoBr", "space_group": "P3m1", "property": "orbital make-up of the electronic states", "method": {"name": "r²SCAN+rVV10, with Löwdin's projections of the states", "program": "our DFT code", "known_error": "In our tests on 61 crystals, our DFT code and VASP agreed within 0.05 eV on a centre and 1 point on a share nine times in ten, but another choice of orbitals often changes a share by 10 to 60% of itself, and typically moves a centre by 0.1 eV, or by 0.3 for an early metal's d and 0.7 for a metal's p."}, "notes": ["Our DFT code projects the states on free atoms' orbitals, made orthogonal by Löwdin's method, and our own script averages over energy, so counts and shares are approximate.", "A shell's centre is the mean energy of the middle 80% of its filled states, over all its element's atoms, and its marks are the means around their 10% and 90% points. Its count includes its share of the bonds, so a formally empty shell has one too.", "Energies are from the valence-band top, and states are counted down to −17 eV. A shell may have gaps between its marks, so its centre is a mean and needn't be a level. Weight in a distant band can pull a mark far out, and the centre too.", "The shares of the highest filled and the lowest empty state are means over any states that are degenerate with them. Those within 0.3 eV can differ, since a flatter band nearby can outweigh that state.", "The rest of the states lies in shells that aren't named, such as most elements' outer s, or in no orbital, as between the atoms.", "These states are calculated without spin–orbit coupling, which would split Br 4p and Po 6p, and could mix or swap the make-up of the band edges.", "The remaining notes are on the crystal's structure and ground state.", "Nearly all the compounds of Po from which the hull is built are copies of like elements' compounds, so a missing competing phase is likelier than usual.", "Without spin–orbit coupling, the gap in r²SCAN+rVV10 of a compound of Pb, Bi or Po can be far wider than the real one, as it is in PbTe and Bi₂Te₃.", "With spin–orbit coupling a gap in r²SCAN+rVV10 is usually too narrow, so it needn't be nearer the real one than the gap without."], "values": {"filled_shells": {"As 4s": {"electrons_per_atom": 1.9, "centre_eV": -10.47, "lower_mark_eV": -13.8, "upper_mark_eV": -3.7}, "As 4p": {"electrons_per_atom": 2.9, "centre_eV": null, "lower_mark_eV": null, "upper_mark_eV": -1.5}, "Po 6p": {"electrons_per_atom": 3.7, "centre_eV": -3.15, "lower_mark_eV": null, "upper_mark_eV": -1.2}, "Br 4p": {"electrons_per_atom": 5.4, "centre_eV": -2.79, "lower_mark_eV": -4.7, "upper_mark_eV": -1.3}}, "shares_within_0.3_eV_of_the_valence_band_top_percent": {"Po 6p": 41, "Br 4p": 24, "As 4p": 20, "As 4s": 11, "the rest": 4}, "shares_within_0.3_eV_of_the_conduction_band_bottom_percent": {"As 4p": 54, "Po 6p": 21, "Br 4p": 9, "As 4s": 3, "the rest": 13}, "shares_of_the_highest_filled_state_percent": {"Po 6p": 57, "Br 4p": 23, "As 4s": 15, "As 4p": 2, "the rest": 4}, "shares_of_the_lowest_empty_state_percent": {"As 4p": 71, "Br 4p": 12, "Po 6p": 2, "the rest": 16}}, "structure": {"cell": {"a": 4.038, "c": 6.196}, "sites": [["As", "1a", 0, 0, 0], ["Po", "1b", "1/3", "2/3", 0.2618], ["Br", "1c", "2/3", "1/3", 0.6943]], "relaxed_in": "r²SCAN+rVV10", "starting_structure": "a guess, made by putting other elements into another crystal's structure, with its cell estimated from like compounds, by learned potentials and a fit to DFT's volumes"}, "ground_state": {"method": "r²SCAN+rVV10", "program": "our DFT code", "energy_above_hull_meV_per_atom": 4, "magnetic_order": "none"}, "notes_on_the_results": {"notes": ["Part of As 4p lies far down, among the s bands, which pull its lower mark down to −8.5 eV, and can pull its centre too, which comes out at −3.71 eV, so neither is given as a value.", "Part of Po 6p lies far down, among the s bands, which pull its lower mark down to −7.1 eV, so that isn't given as a value."]}, "run_times": {"this_property": ["Our DFT code, r²SCAN+rVV10 single point with density of states (3 atoms, 405 k-points, 2,304-point k-mesh for the density of states): 45 s on 4 vCPUs (Intel Xeon)."]}}